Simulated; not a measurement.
{"material": "amorphous Si₅₆Mg₃₂Y₁₂ oxide", "nominal_atomic_percent": {"Mg": 12.21, "O": 61.83, "Si": 21.37, "Y": 4.58}, "how_its_cells_were_made": "The learned potential PET-MAD-S 1.6 cooled 6 melts of about 98 atoms (starting temperature 3400 to 4100 K) at 76 to 90 K/ps, with its pressure corrected to DFT's, to 45% of their starting temperature, and then to 300 K in a few ps. VASP, in r²SCAN+rVV10 without spin, then relaxed each glass's atoms and volume at 0 K. Springs kept the hot anions from pairing. So fast a quench leaves more disorder than a real glass has, and the composition may really crystallise or unmix.", "cell": "Number 4 of 6. One cell's values scatter about the glass's.", "atoms_in_the_cell": {"Mg": 12, "O": 60, "Si": 21, "Y": 4}, "structure": {"method": "A learned potential's quench, last relaxed in r²SCAN+rVV10 by our DFT code.", "cubic_cell_side_angstrom": 10.828, "positions_angstrom": {"Mg": [[5.03, 6.92, 9.36], [7.13, 8.21, 3.45], [3.83, 9.45, 3.69], [5.32, 0.01, 1.0], [0.72, 4.37, 5.89], [8.98, 4.33, 10.07], [2.67, 0.9, 9.58], [2.15, 6.92, 4.29], [6.64, 0.77, 3.97], [8.82, 2.45, 4.68], [9.87, 7.88, 3.4], [6.28, 4.17, 8.05]], "O": [[10.58, 9.81, 3.66], [4.07, 9.4, 5.72], [3.22, 6.62, 6.01], [2.94, 4.14, 6.46], [10.34, 1.19, 8.23], [5.86, 4.22, 9.97], [10.57, 5.46, 7.32], [6.22, 0.08, 6.26], [0.6, 7.82, 7.99], [8.42, 7.98, 7.8], [0.78, 4.69, 1.58], [9.65, 3.64, 5.95], [9.04, 2.09, 10.32], [1.72, 10.45, 8.19], [1.78, 2.01, 7.26], [8.5, 8.45, 2.12], [6.84, 2.63, 4.85], [6.37, 8.08, 6.24], [3.95, 10.51, 10.41], [5.24, 1.25, 2.64], [4.16, 8.49, 8.65], [6.98, 4.74, 3.28], [9.12, 3.14, 2.96], [4.65, 3.56, 1.22], [0.41, 0.16, 5.91], [3.51, 2.78, 9.81], [5.8, 1.66, 10.71], [6.05, 9.67, 4.12], [6.3, 9.92, 9.06], [4.59, 3.59, 3.72], [1.12, 5.17, 4.24], [2.79, 2.12, 2.34], [3.51, 7.51, 3.13], [7.23, 10.45, 0.78], [8.25, 4.79, 1.01], [4.41, 6.85, 0.47], [8.22, 4.26, 8.23], [10.72, 3.68, 9.42], [9.54, 5.72, 3.11], [1.05, 1.68, 10.37], [2.19, 10.81, 3.93], [1.51, 5.77, 9.37], [9.65, 6.43, 9.54], [8.61, 0.66, 3.78], [4.56, 9.32, 1.86], [8.1, 5.88, 6.27], [5.46, 4.84, 5.67], [4.25, 0.3, 8.02], [4.27, 1.87, 6.04], [1.49, 8.6, 5.21], [0.26, 1.41, 2.99], [0.73, 7.17, 2.81], [4.77, 5.53, 7.95], [8.56, 8.04, 4.92], [8.84, 8.87, 10.29], [9.72, 10.61, 1.36], [7.03, 6.85, 9.89], [1.94, 2.46, 4.79], [5.96, 7.12, 2.41], [6.22, 2.15, 7.93]], "Si": [[5.29, 1.14, 7.1], [4.51, 7.71, 1.88], [0.81, 0.66, 7.42], [8.54, 4.52, 2.58], [0.25, 6.42, 8.63], [10.5, 2.08, 9.65], [4.1, 5.38, 6.5], [1.78, 1.53, 3.45], [4.71, 9.93, 9.12], [0.95, 9.99, 4.74], [7.94, 7.52, 6.32], [9.09, 4.77, 6.98], [4.36, 2.58, 2.5], [6.03, 3.96, 4.41], [5.66, 9.44, 5.7], [2.83, 2.56, 6.15], [4.95, 2.99, 10.48], [8.53, 9.53, 0.94], [8.41, 7.56, 9.4], [9.88, 0.29, 2.88], [0.39, 5.59, 2.83]], "Y": [[6.21, 5.54, 0.96], [7.44, 0.83, 9.62], [2.48, 8.48, 7.25], [1.71, 4.03, 10.59]]}}, "density": {"method": "The volume that VASP's r²SCAN+rVV10 gave after the learned potential's quench.", "known_error": "It was 4% from the measured density (root mean square) in 45 oxide glasses and dense films.", "g_per_cm3": 2.87}, "thermal_conductivity": {"method": "Calculated by the harmonic theory of Allen and Feldman, in r²SCAN+rVV10 without spin, by our plane-wave PAW DFT code. That relaxed the cell's atoms again at its volume, to 0.003 eV/Å, and found its force constants by perturbation theory, at 500 eV and Γ. They were interpolated to 4×4×4 wavevectors, with the long-ranged forces of the Born charges. A mode's diffusivity sums its couplings to the others by the heat flux, and we gave that sum's delta function a Gaussian's standard deviation of 1.5 meV, which is four spacings of the lower half of the modes. The modes have Bose–Einstein statistics, and the structure is frozen at every temperature. Anharmonicity, the long free paths of sound waves, any electrons' heat and a film's interfaces are left out.", "known_error": "It usually reads low, and it failed its check on films. For about 55 bulk oxide glasses at room temperature, it gave a median 0.8 of the measured value, and 0.65 to 1.1 for eight in ten. About a quarter of those were measured as diffusivities, which we multiplied by our own heat capacities. For 19 oxide and nitride films the median was 0.8 too, but that range was 0.5 to 1.6, and it predicted the changes between one laboratory's films no better than assuming none. In–Zn and In–Ga–Zn oxides read 0.45 to 0.75, and no oxide of Hf or Zr could be checked. Other temperatures are nearly unchecked, and the cold values can be much lower still, as Si₃N₄'s was at 100 K.", "at_300_k_w_per_m_k": 0.85, "along_x_y_and_z_at_300_k_w_per_m_k": [0.831, 0.816, 0.902], "by_temperature_w_per_m_k": {"100 K": 0.423, "150 K": 0.593, "200 K": 0.709, "250 K": 0.791, "300 K": 0.85, "400 K": 0.928, "500 K": 0.975, "600 K": 1.01}}, "dielectric_response": {"method": "Perturbation theory in r²SCAN+rVV10 by our DFT code, on a shifted 2×2×2 mesh, with the ions' part from the harmonic modes at Γ. One soft mode can dominate that part in a cell.", "known_error": "These weren't themselves checked against measurements. In 356 oxide cells both constants were a median 2% above those of a method in VASP, whose static constant erred by about 25% against measured oxides. That one was 1.6 to 1.8 times too high for five of nine films with much La or Zr, and only 0.4 to 0.6 of the four highest measured constants, those of Nb₂O₅, SrTa₂O₆, LaLuO₃ and a bismuth borate.", "electronic_dielectric_constant": 2.55, "static_dielectric_constant": 6.83, "mean_born_charges_e": {"Mg": 2.02, "O": -1.72, "Si": 3.09, "Y": 3.54}}, "run_times": ["r²SCAN+rVV10 relaxation, perturbation theory with a field and Allen–Feldman sums in our DFT code (97 atoms): 388 s on 16 vCPUs (AMD EPYC)."]}